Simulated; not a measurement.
{"material": "amorphous Si₇₅Al₂₅ oxynitride with 13% N", "family": "silicate glasses and oxynitrides", "design": {"base": "Si", "second": "Al", "second_percent": 25, "third": null, "third_percent": 0, "fourth": null, "fourth_percent": 0, "nitrogen": 13}, "nominal_atomic_percent": {"Al": 9.06, "N": 8.29, "O": 55.48, "Si": 27.17}, "method": "One cell of this glass, which learned potentials quenched from the melt and DFT then relaxed. One cell's values scatter about the glass's. Springs kept the hot anions from pairing. So fast a quench leaves more disorder than a real glass has, and the composition may really crystallise or unmix. VASP then calculated the cells in r²SCAN+rVV10 at one k-point, without spin. A cell counts as relaxed if no force is over 0.15 eV/Å. A learned potential proposes how the ions follow a strain or a field, and directions in which it slides are pinned. That can leave one cell's modulus a fifth too high. The moduli are Voigt's averages, an upper bound. Neighbours are counted within 1.32 times the cation's usual distance to its three nearest anions, and their means are over the cations. The mean bond length averages each kind of bond's median. The formation energy is from the elements' crystals and molecules, whose runs had their own cutoff and k-meshes, with no correction. The electrons' responses are plain r²SCAN's. The spectrum is of independent electrons on a finer mesh, with the empty bands raised by HSE06's shift. Tauc's line is fitted where α is 30,000 to 200,000 per cm, and no gap is given where it ends well below the cells' lowest transitions. The index is at 633 nm, from ε∞ in a finite field, with that spectrum's dispersion.", "check_against_measurements": {"summary": "Against measurements on dense films and bulk glasses of oxides and oxynitrides, this method's mean error, and its root-mean-square error in a change, were: density 1% low and 5% (45 cases); Young's modulus 18% low and 21% (29 cases); index 1% high and 3% (34 cases); dielectric constant κ 3% low and 37% (76 cases); Tauc gap 13% low and 23% (31 cases, and 1 with no value). Over amorphous materials of all sorts, they were 1% high and 2% for 50 bond lengths, and 1% high and 13% for 53 coordination numbers. No formation energy or thermal conductivity was compared.", "properties": {"density": {"bar": "met", "least_change_taken_as_resolved": "12%"}, "Young's modulus": {"bar": "missed, with an error in a change of 21% (23% among films), against a bar of 11% and 64% for predicting no change", "least_change_taken_as_resolved": "26%"}, "refractive index": {"bar": "missed, with an error in a change of 4.1% among films, against a bar of 3.5% and 19% for predicting no change", "least_change_taken_as_resolved": "7%"}, "dielectric constant κ": {"bar": "missed, with an error in a change of 37% (45% among films), against a bar of 15% and 90% for predicting no change", "least_change_taken_as_resolved": "45%"}, "Tauc gap": {"bar": "missed, with an error in a change of 23%, against a bar of 9% and 39% for predicting no change", "least_change_taken_as_resolved": "26%"}, "mean bond length": {"bar": "missed, with an error in a change of 2.7% among films, against a bar of 2% and 22% for predicting no change", "least_change_taken_as_resolved": "4%"}, "mean coordination number": {"bar": "missed, with an error in a change of 13% (15% among films), against a bar of 10% and 69% for predicting no change", "least_change_taken_as_resolved": "17%"}}}, "atoms_in_the_cell": {"Al": 8, "N": 8, "O": 54, "Si": 27}, "density_g_per_cm3": 2.401, "youngs_modulus_gpa": 94.079, "mean_coordination": 3.971, "mean_bond_length_angstrom": 1.661, "formation_energy_ev_per_atom": -2.692, "static_dielectric_constant": 4.925, "refractive_index": 1.554, "tauc_gap_ev": 5.747, "bulk_modulus_gpa": 59.267, "shear_modulus_gpa": 38.075, "electronic_dielectric_constant": 2.382, "hse06_gap_between_levels_at_gamma_ev": 5.203, "failures": [], "structure_from_the_learned_potential": {"cubic_cell_side_angstrom": 11.065, "positions_angstrom": {"Al": [[5.558, 9.206, 4.371], [1.641, 2.997, 9.812], [9.001, 6.36, 8.929], [7.02, 4.788, 0.113], [2.207, 0.034, 8.283], [2.39, 3.762, 1.677], [8.531, 10.356, 4.952], [8.248, 4.567, 2.966]], "N": [[9.198, 4.858, 7.788], [2.321, 6.576, 9.566], [0.975, 0.085, 6.879], [4.375, 6.454, 0.363], [2.03, 0.05, 4.227], [1.937, 2.267, 2.615], [0.624, 4.34, 9.13], [3.963, 10.665, 8.096]], "O": [[2.629, 4.453, 6.009], [6.034, 2.358, 3.418], [8.579, 3.05, 3.697], [0.174, 9.457, 0.508], [5.284, 10.317, 5.647], [5.653, 7.587, 5.011], [8.184, 7.884, 8.594], [5.535, 4.223, 10.479], [1.215, 1.957, 0.111], [4.448, 8.27, 9.514], [7.055, 6.331, 0.813], [10.861, 0.52, 1.919], [0.556, 4.685, 4.209], [9.025, 2.301, 9.174], [10.242, 10.688, 4.783], [10.556, 6.765, 9.593], [1.888, 1.902, 8.349], [7.284, 9.483, 3.695], [2.111, 8.667, 3.035], [6.862, 3.442, 8.313], [8.148, 9.425, 6.375], [5.077, 10.568, 10.642], [10.767, 2.799, 7.161], [7.708, 0.766, 4.766], [4.666, 3.293, 6.906], [6.872, 11.058, 1.533], [1.313, 5.097, 1.786], [4.32, 4.025, 1.788], [2.864, 3.93, 10.916], [0.864, 8.856, 5.299], [8.273, 4.863, 10.006], [5.161, 6.588, 2.766], [9.484, 0.326, 10.881], [2.723, 8.546, 0.382], [8.935, 9.568, 1.697], [0.422, 5.478, 6.688], [5.217, 1.823, 0.929], [6.264, 8.589, 1.417], [1.854, 10.499, 9.86], [8.573, 10.645, 8.638], [2.093, 6.689, 4.897], [4.391, 9.9, 3.184], [0.111, 7.072, 3.257], [4.905, 4.966, 4.803], [9.729, 5.119, 2.274], [3.686, 2.546, 4.566], [7.293, 5.65, 3.915], [2.244, 10.824, 1.482], [6.216, 9.734, 8.192], [7.036, 3.815, 1.599], [6.981, 3.061, 5.744], [7.05, 1.103, 10.227], [6.118, 1.14, 7.337], [1.328, 2.26, 5.424]], "Si": [[5.814, 6.199, 4.213], [8.369, 3.75, 8.751], [0.115, 5.476, 2.828], [10.788, 4.355, 7.643], [7.907, 9.325, 7.938], [1.212, 1.211, 1.537], [4.834, 9.78, 9.251], [0.862, 5.958, 9.54], [10.075, 10.479, 0.997], [1.726, 9.76, 0.183], [7.347, 9.613, 2.063], [2.284, 1.774, 4.215], [3.381, 7.432, 10.441], [5.726, 7.041, 1.342], [0.688, 10.475, 5.307], [2.82, 10.108, 3.08], [4.261, 4.768, 0.167], [1.418, 5.317, 5.428], [5.66, 2.963, 2.0], [7.398, 2.259, 4.393], [4.025, 3.839, 5.523], [1.255, 7.83, 4.115], [6.039, 0.584, 0.298], [5.322, 10.839, 7.103], [0.919, 1.782, 6.912], [6.163, 2.729, 7.067], [8.547, 0.82, 9.678]]}}, "structure_relaxed_by_dft": {"cubic_cell_side_angstrom": 11.049, "positions_angstrom": {"Al": [[5.549, 9.198, 4.372], [1.64, 2.996, 9.793], [8.98, 6.344, 8.911], [7.026, 4.786, 0.115], [2.197, 0.038, 8.268], [2.396, 3.759, 1.674], [8.506, 10.332, 4.945], [8.239, 4.552, 2.957]], "N": [[9.18, 4.853, 7.763], [2.325, 6.561, 9.549], [0.968, 0.081, 6.865], [4.371, 6.448, 0.36], [2.02, 0.045, 4.219], [1.946, 2.265, 2.608], [0.622, 4.336, 9.111], [3.958, 10.668, 8.081]], "O": [[2.624, 4.441, 5.997], [6.023, 2.364, 3.424], [8.576, 3.035, 3.685], [0.178, 9.444, 0.515], [5.275, 10.316, 5.638], [5.646, 7.578, 5.005], [8.15, 7.863, 8.594], [5.54, 4.216, 10.473], [1.215, 1.952, 0.101], [4.443, 8.263, 9.497], [7.05, 6.329, 0.813], [10.848, 0.52, 1.933], [0.548, 4.679, 4.201], [9.013, 2.293, 9.15], [10.215, 10.659, 4.768], [10.542, 6.764, 9.553], [1.884, 1.902, 8.333], [7.271, 9.468, 3.7], [2.094, 8.657, 3.014], [6.85, 3.453, 8.311], [8.115, 9.411, 6.369], [5.058, 10.553, 10.64], [10.744, 2.793, 7.14], [7.686, 0.758, 4.764], [4.66, 3.276, 6.903], [6.852, 0.001, 1.549], [1.316, 5.094, 1.777], [4.308, 4.025, 1.793], [2.862, 3.919, 10.895], [0.862, 8.835, 5.286], [8.281, 4.855, 9.997], [5.157, 6.566, 2.763], [9.478, 0.334, 10.872], [2.728, 8.533, 0.387], [8.917, 9.555, 1.692], [0.428, 5.482, 6.683], [5.201, 1.832, 0.934], [6.248, 8.584, 1.416], [1.862, 10.476, 9.843], [8.568, 10.622, 8.633], [2.1, 6.671, 4.871], [4.386, 9.873, 3.175], [0.099, 7.059, 3.25], [4.905, 4.95, 4.801], [9.712, 5.103, 2.253], [3.687, 2.528, 4.569], [7.287, 5.632, 3.91], [2.244, 10.811, 1.481], [6.205, 9.728, 8.191], [7.03, 3.814, 1.603], [6.988, 3.061, 5.744], [7.04, 1.099, 10.222], [6.14, 1.139, 7.335], [1.322, 2.257, 5.41]], "Si": [[5.809, 6.186, 4.213], [8.365, 3.747, 8.734], [0.111, 5.466, 2.813], [10.766, 4.348, 7.623], [7.886, 9.307, 7.934], [1.21, 1.217, 1.535], [4.813, 9.776, 9.241], [0.863, 5.956, 9.506], [10.065, 10.468, 1.003], [1.729, 9.743, 0.184], [7.332, 9.602, 2.067], [2.28, 1.767, 4.206], [3.381, 7.422, 10.424], [5.715, 7.033, 1.34], [0.679, 10.455, 5.299], [2.813, 10.09, 3.072], [4.255, 4.766, 0.157], [1.416, 5.31, 5.419], [5.649, 2.971, 2.006], [7.391, 2.253, 4.391], [4.021, 3.824, 5.52], [1.252, 7.814, 4.1], [6.02, 0.589, 0.307], [5.32, 10.835, 7.097], [0.913, 1.776, 6.898], [6.164, 2.728, 7.065], [8.536, 0.819, 9.668]]}}, "run_times": ["melt and quench on the learned potential PET-MAD-S 1.6 (with VASP's single points, to correct its pressure), 6 runs (97 to 102 atoms): 6,839 to 7,960 s each on 4 vCPUs (AMD EPYC).", "r²SCAN+rVV10 relaxation in VASP, 6 runs (97 to 102 atoms): 303 to 1,054 s each on 16 vCPUs (AMD EPYC, Intel Xeon).", "r²SCAN response to a field in VASP, 4 runs (97 to 102 atoms): 682 to 2,407 s each on 16 vCPUs (AMD EPYC, Intel Xeon).", "r²SCAN response to a field in VASP (again, by damped steps, as the Born charges had missed their sum rule), 2 runs (102 atoms): 2,057 to 2,162 s each on 16 vCPUs (AMD EPYC).", "r²SCAN+rVV10 force constants in VASP, 4 runs (97 to 102 atoms): 551 to 771 s each on 16 vCPUs (AMD EPYC, Intel Xeon).", "r²SCAN+rVV10 elastic constants in VASP, 6 runs (97 to 102 atoms): 564 to 1,145 s each on 16 vCPUs (AMD EPYC, Intel Xeon).", "HSE06 levels in VASP, 4 runs (97 to 102 atoms): 154 to 241 s each on 16 vCPUs (AMD EPYC).", "r²SCAN optical spectrum in VASP, 4 runs (97 to 102 atoms): 500 to 697 s each on 16 vCPUs (AMD EPYC)."]}